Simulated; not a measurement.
{"formula": "Sb2AsS2", "space_group": "C2/m", "property": "Seebeck coefficient against doping and temperature", "of": {"carriers": "electrons"}, "method": {"name": "Boltzmann equation at a constant relaxation time, on HSE06's bands with spin–orbit coupling, as our own script fitted them to its levels and r²SCAN's", "program": "The DFT code and BoltzTraP2 26.3.1", "known_error": "In our tests on 16 doped crystals with gaps under 1 eV in r²SCAN, it missed 66 measured coefficients by 20 μV/K in the median, and nine in ten by under 70. Our checks add no k-points between the lines that a note describes, so a value can occasionally be off by several times what they show, above all where many bands cross near an edge, as in a supercell."}, "notes": ["Each mass is that of one parabolic band with as many electrons and the same conductivity or Seebeck coefficient. Those are of the electrons alone, and count the undoped crystal's own among them.", "The values without an axis are for grains of all orientations side by side. In so low a symmetry the axes are the conductivity's principal ones, which are found anew at each doping and temperature.", "While one sign of carrier conducts, the coefficient depends on how the relaxation time changes with energy, and not on its length. The second set of values has scattering in proportion to the density of states, which in doped crystals missed measurements by more, nearly always falling short, and sometimes had the wrong sign.", "Doping only moves the Fermi level in the static crystal's bands, which is crude at 10²¹ per cm³. Phonon drag and polarons are left out, and whether the crystal can be so doped or so heated isn't calculated."], "caution": "Some of these results are doubtful; see the notes after them.", "values": {"net_doping_per_cm3": [1e+18, 1e+19, 1e+20, 1e+21], "seebeck_coefficient_microvolt_per_K": {"300 K": [-382, -196, -66, -39], "600 K": [-482, -293, -132, -71], "900 K": [-302, -360, -195, -96]}, "seebeck_coefficient_with_scattering_by_density_of_states_microvolt_per_K": {"300 K": [-326, -140, -35, -17], "600 K": [-411, -224, -67, -27], "900 K": [-161, -270, -105, -35]}, "seebeck_coefficient_by_axis_microvolt_per_K": {"best conducting": {"300 K": [-383, -196, -66, -35], "600 K": [-484, -292, -130, -65], "900 K": [-409, -360, -191, -89]}, "second": {"300 K": [-389, -203, -71, -53], "600 K": [-487, -301, -136, -88], "900 K": [-156, -365, -206, -118]}, "third": {"300 K": [-369, -182, -56, -52], "600 K": [-443, -288, -150, -92], "900 K": [177, -350, -242, -123]}}, "conductivity_over_relaxation_time_1e18_per_ohm_m_s": {"300 K": [0.12, 1.2, 9.6, 67], "600 K": [0.11, 1.0, 8.9, 66], "900 K": [0.18, 0.92, 8.3, 65]}, "conductivity_over_relaxation_time_by_axis_1e18_per_ohm_m_s": {"best conducting": {"300 K": [0.31, 3.0, 24, 160], "600 K": [0.27, 2.6, 22, 150], "900 K": [0.39, 2.3, 21, 150]}, "second": {"300 K": [0.037, 0.36, 3.3, 25], "600 K": [0.034, 0.33, 3.0, 26], "900 K": [0.071, 0.31, 2.9, 26]}, "third": {"300 K": [0.02, 0.19, 1.2, 19], "600 K": [0.016, 0.15, 1.2, 18], "900 K": [0.066, 0.15, 1.3, 18]}}, "undoped_seebeck_coefficient_microvolt_per_K": {"300 K": -185, "600 K": -116, "900 K": -105}, "undoped_seebeck_coefficient_with_scattering_by_density_of_states_microvolt_per_K": {"300 K": null, "600 K": 42, "900 K": 28}, "undoped_seebeck_coefficient_by_axis_microvolt_per_K": {"best conducting": {"300 K": -592, "600 K": -361, "900 K": -289}, "second": {"300 K": 772, "600 K": 465, "900 K": 326}, "third": {"300 K": 144, "600 K": 102, "900 K": 91}}, "undoped_conductivity_over_relaxation_time_1e18_per_ohm_m_s": {"300 K": 1.5e-05, "600 K": 0.012, "900 K": 0.14}, "undoped_conductivity_over_relaxation_time_by_axis_1e18_per_ohm_m_s": {"best conducting": {"300 K": 2.9e-05, "600 K": 0.023, "900 K": 0.28}, "second": {"300 K": 1e-05, "600 K": 0.0077, "900 K": 0.087}, "third": {"300 K": 6e-06, "600 K": 0.0052, "900 K": 0.068}}, "undoped_carriers_of_each_sign_per_cm3": {"300 K": 70000000000000.0, "600 K": 6.4e+16, "900 K": 8.9e+17}, "fermi_level_above_the_conduction_band_bottom_eV": {"300 K": [-0.05, 0.02, 0.15, 0.46], "600 K": [-0.16, -0.04, 0.13, 0.45], "900 K": [-0.27, -0.12, 0.09, 0.43]}, "conductivity_mass_in_electron_masses": {"300 K": [0.23, 0.24, 0.29, 0.42], "600 K": [0.27, 0.27, 0.32, 0.43], "900 K": [0.31, 0.31, 0.34, 0.44]}, "seebeck_mass_in_electron_masses": {"300 K": [0.42, 0.43, 0.48, 1.3], "600 K": [0.47, 0.48, 0.55, 1.2], "900 K": [0.57, 0.58, 0.66, 1.1]}, "highest_power_factor_over_relaxation_time_1e10_W_per_m_K2_s": {"300 K": 10, "600 K": 33, "900 K": 59}, "doping_at_that_power_factor_per_cm3": {"300 K": 9e+20, "600 K": 9e+20, "900 K": 9e+20}, "seebeck_coefficient_at_that_power_factor_microvolt_per_K": {"300 K": -41, "600 K": -73, "900 K": -99}, "with_a_coefficient_of_at_least_100_microvolt_per_K": {"highest_power_factor_over_relaxation_time_1e10_W_per_m_K2_s": {"300 K": 5.1, "600 K": 19, "900 K": 59}, "doping_at_that_power_factor_per_cm3": {"300 K": 3e+19, "600 K": 2e+20, "900 K": 9e+20}, "seebeck_coefficient_at_that_power_factor_microvolt_per_K": {"300 K": -125, "600 K": -100, "900 K": -101}}, "gap_of_these_bands_eV": 0.59}, "structure": {"cell": {"a": 10.886, "b": 3.95, "c": 12.747, "beta": 116.44}, "sites": [["Sb", "4i", 0.0499, 0, 0.3301], ["Sb", "4i", 0.1909, 0, 0.1011], ["As", "4i", 0.3949, 0, 0.5117], ["S", "4i", 0.2037, 0, 0.7369], ["S", "4i", 0.3996, 0, 0.0747]], "relaxed_in": "r²SCAN+rVV10", "starting_structure": "a measured one from the Crystallography Open Database"}, "ground_state": {"method": "r²SCAN+rVV10", "program": "dft", "energy_above_hull_meV_per_atom": 0, "magnetic_order": "none"}, "notes_on_the_results": {"notes": ["The bands are r²SCAN's, corrected by a fit to HSE06's own levels at 39 k-points. Near the edges the fit misses a point that is left out of it by about 6 meV, on average.", "The bands have a gap of 0.59 eV, against a gap of 0.34 eV in r²SCAN with spin–orbit coupling.", "Within 0.3 eV of their bottom, the conduction bands have minima at the zone-boundary point k = (1, 0, −0.5) (one valley) and at a point near k = (0.99, 0.3, −0.99) (2 valleys, 0.26 eV higher). Here k is in the reciprocal axes of the conventional cell. Valleys with a barrier of under 15 meV between them count as one. Where two bands cross, the interpolation can make the crossing look like a valley.", "The sums count the calculated bands' states within 1.2 eV of the band edges, with BoltzTraP2's limit on the Fermi function's argument (fd._FD_XMAX) set to 60. For the second set, our script finds the mean squared velocity at each energy in bins of 0.005 meV, on up to eight randomly shifted k-meshes.", "BoltzTraP2 interpolated the bands from 983 k-points that symmetry leaves distinct, and misses further points near the edges by about 1 meV. The crystal's lattice planes lie up to 11.4 Å apart, so each k-point near a band edge was put on a line of 12 across the zone, at right angles to those planes. As a check, the sums were repeated with lines of half as many, and with a Fourier series that is smoother from one line to the next, each time with other random shifts. That changes the given tables of Seebeck coefficients and conductivities by 2% or less, with a coefficient's size taken as at least 86 μV/K and at most 500. Any that it changes by over 5%, or doesn't give, is null, as is an axis's coefficient wherever its conductivity is. So is any mass or power factor that rests on one, or itself changes by over 10%, or whose best doping isn't settled.", "The undoped crystal's own electrons and holes change the coefficient by 10 μV/K or more up to 10¹⁸ per cm³ at 900 K, and the second set's often at heavier doping and lower temperature too. Those values hang on the gap, and on giving electrons and holes the same relaxation time.", "The undoped values hang on the gap, and the coefficient above all on the assumption that electrons and holes have the same relaxation time. At 600 and 900 K the two sets disagree even in its sign, so the bands alone don't settle it. At 300 and 600 K they hold only for a perfect crystal, since a real one's defects can outnumber so few carriers.", "The highest power factor is sought among the dopings of 10¹⁷ to 10²¹ per cm³ that give the coefficient the carriers' own sign, and leave the Fermi level within 0.5 eV of the gap. At 300, 600 and 900 K its coefficient is under 100 μV/K in size, so the carriers' own conduction of heat would leave a poor thermoelectric.", "The remaining notes are on the crystal's structure and ground state.", "In r²SCAN+rVV10, a gap as narrow as this crystal's is often half the real one, or less."]}, "run_times": {"this_property": ["r²SCAN single point, 2 runs (10 atoms): 4 s (36 k-points) and 11 s (180 k-points) on 4 vCPUs (AMD EPYC).", "r²SCAN single point with band energies (10 atoms, 120 k-points, bands at 169 k-points): 8 s on 16 vCPUs (AMD EPYC).", "r²SCAN single point with band energies, 3 runs (10 atoms, 120 k-points): from 10 s (bands at 10 k-points) to 12 s (bands at 20 k-points) on 4 vCPUs (AMD EPYC), summing to 32 s.", "r²SCAN+SOC single point with band energies, 15 runs (10 atoms, 108 k-points): from 30 s (bands at 9 k-points) to 2.8 min (bands at 102 k-points) on 16 vCPUs, summing to 24 min.", "Gaussian-process model of a hybrid's correction to the bands, 3 runs: 1 to 2 s each on 4 vCPUs (AMD EPYC), summing to 4 s.", "HSE06+SOC single point with band energies, 2 runs (10 atoms, 25 k-points, light settings): 10 min (bands at 18 k-points) and 12 min (bands at 12 k-points) on 16 vCPUs (AMD EPYC).", "BoltzTraP2, band interpolation and Boltzmann transport, 3 runs (10 atoms, 7 bands): from 51 s to 2.1 min (both of those: 983 irreducible k-points) on 4 vCPUs (AMD EPYC), summing to 4.0 min.", "BoltzTraP2, band interpolation and search for valleys (10 atoms, 7 bands, 483 irreducible k-points): 47 s on 4 vCPUs (AMD EPYC).", "Together these used 13 vCPU-hours."]}}